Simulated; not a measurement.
{"formula": "MgZnSeS", "space_group": "P3m1", "property": "point defect", "of": {"defect": "S vacancy"}, "method": {"name": "HSE06 supercell at one k-point, with the atoms held where r²SCAN left them after a search in PBEsol, and corrected for its size", "program": "VASP 6.6.1, with our DFT code for the band gap and the permittivities, and pydefect 0.10.1 for the correction", "known_error": "Seven anion vacancies' levels were 0.5 eV from measured ones on average."}, "notes": ["Charges from +2 to 0 were calculated, in a supercell of 48 atoms whose images lie 10.4 Å apart. There, at one mean-value k-point, away from Γ, VASP relaxed eight defect structures with PBEsol, and then, with r²SCAN, the best at each charge that the defect held. A relaxation stops, often at its first step in the second functional, once it is predicted to gain under 4 meV more in the first or 8 meV in the second, and that gain is counted. One that runs out of steps may have up to 50 meV left. The size correction (after Kumagai and Oba) uses a static permittivity of 7.8 to 8.2 by axis.", "Only the nearest neighbours are listed, so longer bonds may be left out.", "The remaining notes are on the crystal's structure and ground state.", "The gap in r²SCAN is typically 20 to 30% too narrow, by our tests."], "caution": "Some of these results are doubtful; see the notes after them.", "values": {"host_band_gap_eV": 2.86, "stable_charges": [2, 0], "further_charges_may_be_stable": true, "transition_levels": [{"charges": "+2/0", "above_valence_band_eV": 2.09, "below_conduction_band_eV": 0.77}]}, "structure": {"cell": {"a": 3.995, "c": 6.586}, "sites": [["Mg", "1a", 0, 0, 0], ["Zn", "1b", "1/3", "2/3", 0.4793], ["Se", "1b", "1/3", "2/3", 0.8512], ["S", "1a", 0, 0, 0.3727]], "relaxed_in": "r²SCAN", "starting_structure": "a calculated one from the Open Quantum Materials Database"}, "ground_state": {"method": "r²SCAN", "program": "our DFT code", "energy_above_hull_meV_per_atom": 86, "magnetic_order": "none"}, "notes_on_the_results": {"notes": ["VASP then ran HSE06 on four of the defect's structures and on the perfect cell, with the atoms held. Those are the states that were stable in r²SCAN or might become so, and the hybrid hasn't tested any other charge. The valence-band top is the perfect cell's highest level, moved by r²SCAN's step from its k-point to the true top, and the gap of 2.9 eV is HSE06's by our DFT code.", "As the Fermi level rises through the gap, the defect's charge goes from +2 to 0. (+2/0) lies 2.09 eV above the valence-band top and 0.77 eV below the conduction-band bottom. It takes more than one electron at once (negative U), and there the charge +1 lies 0.32 eV higher. No negative state was found to be stable in the gap.", "Counting from the valence-band top, the study from r²SCAN's energies, in the same gap, has (+2/0) at 2.04 eV.", "At a charge of +2, one Mg atom nearby moves 1.3 Å away from the site, and then has 3 Se at 2.43 Å and 1 S at 2.69 Å. At a charge of 0, its 3 nearest Zn (at first 2.41 Å away) move by up to 0.6 Å outwards and 0.6 Å inwards, and its nearest Mg (at first 2.45 Å away) moves about 0.45 Å inwards.", "No run was made at a negative charge, since the search stops where PBEsol shows no level of the defect's own for more electrons, so such a state isn't ruled out.", "HSE06 often makes so wide a gap too narrow, by a few tenths of an eV or, in the widest, by over 2 eV, so levels may lie further from one edge or both than is given, and one just inside the true gap may be missed."]}, "run_times": {"this_property": ["Our DFT code, r²SCAN single point (4 atoms, 144 k-points): 6 s on 4 vCPUs (AMD EPYC).", "Our DFT code, HSE06 single point (4 atoms, 144 k-points): 11 s on 16 vCPUs (AMD EPYC).", "Our DFT code, r²SCAN single point with band energies (4 atoms, 243 k-points, bands at 4 k-points): 6 s on 4 vCPUs (AMD EPYC).", "Our DFT code, r²SCAN DFPT Γ-point phonons, permittivity and Born charges with their ground state (4 atoms, 196 k-points, further k-points of its own for the field's response): 20 s on 4 vCPUs (AMD EPYC).", "pydefect, finite-size charge corrections, 12 runs: 2 to 5 s each on 4 vCPUs (AMD EPYC), summing to 30 s.", "Its runs, timed or not, include those on the perfect crystal, and the semilocal search for the defect's structures."]}}